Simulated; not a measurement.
{"formula": "Ca3RhO6", "space_group": "R-3", "property": "magnetic ordering temperature, exchange couplings and magnons", "method": {"name": "r²SCAN fit to collinear orders' energies, with a classical Monte Carlo", "program": "The DFT code and UppASD 6.0.2", "known_error": "On insulators in our tests, it came within a quarter of the measured ordering temperature for 8 of 17, and was mostly too high."}, "notes": ["The couplings are from the energies of collinear orders, with the relaxed crystal held. 13 runs were made, in cells of up to 40 atoms. The k-meshes have 40 to 81 points.", "The Curie–Weiss temperature is much rougher than an ordering temperature, and can have the wrong sign where couplings compete.", "A coupling's neighbours are the number of such pairs that an atom of its first site has, on average.", "With the same couplings, quantum spins S would have mean-field and Curie–Weiss temperatures (S + 1)/S times as large as these classical ones.", "An element's sites are numbered as they come in the structure.", "The remaining notes are on the crystal's structure and ground state.", "r²SCAN can choose the wrong magnetic order, or give one to a crystal that really has none."], "caution": "The crystal's structure or ground state is in some doubt; see the notes after the results.", "values": {"curie_temperature_K": 37, "mean_field_temperature_K": 50, "curie_weiss_temperature_K": -58, "model_keeps_the_order": true, "magnon_bandwidth_meV": 8.9, "mean_spins_with_what_they_induce_μB": {"Rh1": 3.0, "Rh2": 3.0}, "chief_couplings": [{"pair": "Rh1–Rh2", "distance_Å": 5.43, "neighbours": 2, "spins": "opposed", "J_meV": -0.62}, {"pair": "Rh1–Rh2", "distance_Å": 5.69, "neighbours": 6, "spins": "opposed", "J_meV": -2.13}, {"pair": "Rh1–Rh1", "distance_Å": 6.5, "neighbours": 6, "spins": "parallel", "J_meV": -0.17}, {"pair": "Rh2–Rh2", "distance_Å": 6.5, "neighbours": 6, "spins": "parallel", "J_meV": -0.2}]}, "structure": {"cell": {"a": 9.345, "c": 10.866}, "sites": [["Ca", "18f", 0.0431, 0.2699, 0.2023], ["Rh", "3a", 0, 0, 0], ["Rh", "3b", 0, 0, 0.5], ["O", "18f", 0.0265, 0.1857, 0.4029], ["O", "18f", 0.0275, 0.1793, 0.896]], "relaxed_in": "r²SCAN", "starting_structure": "a calculated one from the Alexandria database"}, "ground_state": {"method": "r²SCAN", "program": "dft", "energy_above_hull_meV_per_atom": 35, "magnetic_order": "ferrimagnetic"}, "notes_on_the_results": {"notes": ["They are fitted to E = −Σ J e·e over pairs of unit vectors, so a positive J favours parallel spins. There are 6 couplings, out to 9.0 Å, which take in those of longer bonds. Of the couplings, 2 are too small to tell from none, and taken as none. The fit misses the energies by 0.08 meV per spin, where those energies span 14 meV per spin.", "All of one atom's couplings add up to: Rh1 +13.0, Rh2 +12.8 meV. In such a sum each counts as positive where it favours this order. In the model, parallel spins lie 14 meV per spin above this order, with the structure held.", "In the model this order is stable against every small turn, so no spiral, canting or other order lies lower.", "The magnons are from linear spin-wave theory without anisotropy, and long waves travel at 4.9 km/s in the fastest direction and 3.0 in the slowest.", "The remaining notes are on the crystal's structure and ground state.", "Without a U, the gap in r²SCAN of a compound with moments on an open d shell can be several times too narrow.", "The ground state leaves out spin–orbit coupling, which is strong on Rh, and can change or remove the moments, and with them the order and any gap."]}, "run_times": {"this_property": ["r²SCAN single point, 13 runs (spin-polarised): from 9 s (20 atoms, 81 k-points) to 41 s (40 atoms, 40 k-points) on 16 vCPUs (AMD EPYC), summing to 5.2 min.", "UppASD, classical Heisenberg Monte Carlo temperature scan with the model's ground state and spin waves (2 spins and 14 couplings per cell, supercells of some thousands of spins): 20 s on 16 vCPUs (AMD EPYC).", "Together these used 88 vCPU-minutes."]}}